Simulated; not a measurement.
{"formula": "Rb2AsCl3F2", "space_group": "P-1", "property": "spin–orbit splittings at the band edges", "method": {"name": "r²SCAN with spin–orbit coupling", "program": "dft", "known_error": "In our tests on 11 semiconductors with no atom heavier than tellurium, r²SCAN's split-off energies were typically 5% under the measured ones (in Carrier and Wei, arXiv:cond-mat/0403409), while its gaps are usually too narrow, and its spin splittings have had only one test against measurement (Sakano et al., arXiv:1205.3005)."}, "notes": ["The bands, and so the gap, were made self-consistent with spin–orbit coupling, with no atom moved.", "The crystal has an inversion, which with time reversal keeps every level twofold, so no band's spins are split.", "Coordinates of k are in the reciprocal axes of the conventional cell.", "The remaining notes are on the crystal's structure and ground state.", "The gap of a halide in r²SCAN+rVV10 is typically 25 to 35% too narrow, by our tests."], "structure": {"cell": {"a": 7.277, "b": 7.281, "c": 12.766, "alpha": 84.56, "beta": 79.05, "gamma": 60.13}, "sites": [["Rb", "2i", 0.1048, 0.003, 0.6788], ["Rb", "2i", 0.3029, 0.3337, 0.0906], ["Rb", "2i", 0.4359, 0.3347, 0.6863], ["As", "1a", 0, 0, 0], ["As", "2i", 0.2006, 0.3357, 0.3902], ["Cl", "1f", 0.5, 0, 0.5], ["Cl", "2i", 0.1607, 0.6782, 0.885], ["Cl", "2i", 0.1863, 0.6777, 0.4995], ["Cl", "2i", 0.2389, 0.1223, 0.8854], ["Cl", "2i", 0.2843, 0.8, 0.1147], ["F", "2i", 0.0255, 0.5375, 0.307], ["F", "2i", 0.2287, 0.1362, 0.306], ["F", "2i", 0.4271, 0.3363, 0.3057]], "relaxed_in": "r²SCAN+rVV10", "starting_structure": "a guess, made by putting other elements into another crystal's structure, and relaxing or resizing it with learned potentials"}, "values": {"r²SCAN_gap_without_the_coupling_eV": 3.69, "r²SCAN_gap_with_the_coupling_eV": 3.65, "valence_top_at": "near k = (0.33, −0.33, 0.17)", "conduction_bottom_at": "zone-boundary point k = (0, 0, 0.5)", "valence_spin_splitting_meV": 0, "valence_spin_splitting_coefficient_α_eV_Å": 0, "conduction_spin_splitting_meV": 0, "conduction_spin_splitting_coefficient_α_eV_Å": 0}, "ground_state": {"method": "r²SCAN+rVV10", "program": "dft", "energy_above_hull_meV_per_atom": 0, "magnetic_order": "none"}, "notes_on_the_results": {"notes": ["Without the coupling, the conduction edge at the zone-boundary point k = (0, 0, 0.5) has three levels within 393 meV. With it, the second pair of levels there lies 364 meV higher than the first, and the third 484 meV higher. The closest fit to one threefold level has a split-off energy of 221 meV. That doesn't count as a value, since levels so far apart may be unrelated, and fit by chance.", "Without the coupling, the valence edge isn't a threefold level that lies clear of the other bands, so it gets no split-off energy."]}, "run_times": {"this_property": ["r²SCAN single point, 2 runs (24 atoms): 12 s (24 k-points) and 19 s (75 k-points) on 16 vCPUs (Intel Xeon).", "r²SCAN single point with band energies, 2 runs (24 atoms, 24 k-points): 16 s (bands at 90 k-points) and 29 s (bands at 73 k-points) on 16 vCPUs.", "r²SCAN+SOC single point with band energies (24 atoms, 24 k-points, with a search for the band edges over many further k-points): 67 s on 16 vCPUs (Intel Xeon).", "Together these used 38 vCPU-minutes."]}}